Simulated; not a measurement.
{"formula": "Y2MnAlC", "space_group": "P4/mmm", "property": "plasma frequency and Fermi velocity", "method": {"name": "r²SCAN", "program": "The DFT code and BoltzTraP2 26.3.1", "known_error": "In our tests on 28 metals, its plasma frequencies missed the measured ones by 13% in the median and were mostly too high, most of all in the magnets Fe and FeSn, at 1.7 and 2.6 times the measured."}, "notes": ["BoltzTraP2 interpolated the bands from 126 irreducible k-points. The sums over the Fermi surface are at 300 K, without spin–orbit coupling. The plasma frequency is Drude's, unscreened. All electrons are taken to have one mean free path λ, which isn't calculated. Correlations that make electrons heavier are left out.", "These are the figures of the magnetic order that is given, and can change much with that order.", "The remaining notes are on the crystal's structure and ground state.", "r²SCAN can give a metal moments that are too large, or that the real one lacks, and can choose the wrong order."], "values": {"plasma_frequency_eV": 3.08, "rms_fermi_velocity_1e5_m_per_s": 4.24, "resistivity_times_mean_free_path_1e-16_ohm_m2": 23.5, "lowest_plasma_frequency_eV": 2.62, "highest_plasma_frequency_eV": 3.29, "resistivity_times_mean_free_path_along_best_axis_1e-16_ohm_m2": 21.5, "resistivity_times_mean_free_path_along_worst_axis_1e-16_ohm_m2": 28.7}, "structure": {"cell": {"a": 4.949, "c": 3.959}, "sites": [["Y", "2e", 0, 0.5, 0.5], ["Mn", "1a", 0, 0, 0], ["Al", "1c", 0.5, 0.5, 0], ["C", "1b", 0, 0, 0.5]], "relaxed_in": "r²SCAN", "starting_structure": "a calculated one from the Open Quantum Materials Database"}, "ground_state": {"method": "r²SCAN", "program": "dft", "energy_above_hull_meV_per_atom": 13, "magnetic_order": "antiferromagnetic"}, "notes_on_the_results": {"notes": ["The plasma frequency is 3.29 eV in the ab plane and 2.62 along c, with a root mean square of 3.08. On their own k-mesh, these sums have 0.39 states per eV and atom at the Fermi level.", "The resistivity times λ is 21.5 × 10⁻¹⁶ Ω m² in the ab plane and 28.7 along c, with a harmonic mean of 23.5."]}, "run_times": {"this_property": ["r²SCAN single point with band energies, 3 runs (10 atoms, 490 k-points, spin-polarised): from 10 s (bands at 126 k-points) to 16 s (bands at 320 k-points) on 16 vCPUs (AMD EPYC), summing to 38 s.", "BoltzTraP2, band interpolation and Boltzmann transport, 2 runs (10 atoms, 8 bands): 4 s (50 irreducible k-points) and 4 s (126 irreducible k-points) on 4 vCPUs.", "Together these used 11 vCPU-minutes."]}}